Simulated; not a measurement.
{"formula": "Er2Co(SO4)2(TeO3)2", "space_group": "P-1", "property": "magnetic ground state among collinear orders", "method": {"name": "r²SCAN+U (U = 2.3 eV on Co)", "program": "our DFT code", "known_error": "On oxides and halides with a U in our tests, it told rightly whether a magnet has a net moment or is an antiferromagnet in 158 of 184, missed measured ordered moments by 0.3 μB on average, and gave an order to 10 of 11 that really have none. Its competing phases and elements may have used one too. Put on one zero, their energies agreed within 0.13 meV per atom in nine of ten, but about one magnetic run in fifty ended in another state."}, "notes": ["The moments are spins alone, and a site's is that within a sphere whose radius is about 0.4 of its atom's shortest bond.", "A label such as O5 counts that element's sites, in the structure's order.", "The values with spin–orbit coupling rest on a further run, with no atom moved and the spins started along c. All the others leave it out. That run, and the one without it on the same k-points, are VASP's in r²SCAN+U, since our DFT code can't add it with our PAW files that hold 4f electrons in the core. VASP's hold them there too.", "Er is calculated as trivalent, with its 4f electrons held in the core, so their moment and levels are left out. Its PAW file is pslibrary's, regenerated with an added f projector that was set by agreement with VASP.", "VASP's runs for spin–orbit coupling didn't start from the ground state's filling of the orbitals, and with a U they may have ended in others.", "In our tests on oxides, the gap in r²SCAN with a U missed measured ones by 0.5 eV on average, and was about as often too wide as too narrow.", "The ground state's values with spin–orbit coupling are our DFT code's without it, plus the changes that VASP finds in r²SCAN+U, since our DFT code can't add it with our PAW files that hold 4f electrons in the core."], "caution": "Some of these results are doubtful; see the notes after them.", "values": {"magnetic_order_without_4f_moments": "ferromagnetic", "kind_of_order_is_decided_in_this_method": false, "net_moment_without_4f_moments_μB_per_formula_unit": 3.0, "magnetisation_without_4f_moments_T": 0.12, "site_moments_without_4f_moments_μB": {"Co": 2.61, "O5": 0.03, "O6": 0.04}, "with_spin_orbit": {"sizes_of_spin_moments_without_4f_moments_μB": {"Co": 2.63}, "net_spin_moment_without_4f_moments_μB_per_formula_unit": 3.0}, "without_it_on_the_same_k_points": {"sizes_of_spin_moments_without_4f_moments_μB": {"Co": 2.63}, "net_spin_moment_without_4f_moments_μB_per_formula_unit": 3.0}, "list_of_orders": [{"order": "spins opposed in all of the Co–Co pairs at 5.23 Å, all at 7.76 Å and none at 8.04 Å", "energy_meV_per_magnetic_atom": -0.5}, {"order": "spins opposed in all of the Co–Co pairs at 5.23 Å, all at 7.76 Å and all at 8.04 Å", "energy_meV_per_magnetic_atom": -0.5}, {"order": "spins opposed in all of the Co–Co pairs at 5.23 Å, none at 7.76 Å and all at 8.04 Å", "energy_meV_per_magnetic_atom": -0.5}, {"order": "spins opposed in all of the Co–Co pairs at 5.23 Å, none at 7.76 Å and none at 8.04 Å", "energy_meV_per_magnetic_atom": -0.5}, {"order": "parallel spins", "energy_meV_per_magnetic_atom": 0}]}, "structure": {"cell": {"a": 5.228, "b": 7.756, "c": 8.041, "alpha": 64.59, "beta": 72.86, "gamma": 85.71}, "sites": [["Er", "2i", 0.0779, 0.2517, 0.5186], ["Co", "1a", 0, 0, 0], ["Te", "2i", 0.4856, 0.7243, 0.1637], ["S", "2i", 0.2369, 0.7555, 0.7469], ["O", "2i", 0.0978, 0.5939, 0.7522], ["O", "2i", 0.1331, 0.7735, 0.9295], ["O", "2i", 0.179, 0.9269, 0.5849], ["O", "2i", 0.2474, 0.5585, 0.3983], ["O", "2i", 0.2516, 0.9215, 0.1723], ["O", "2i", 0.2746, 0.1957, 0.7458], ["O", "2i", 0.4728, 0.2692, 0.2893]], "relaxed_in": "r²SCAN+U (U = 2.3 eV on Co)", "starting_structure": "a calculated one from the Materials Project"}, "ground_state": {"method": "r²SCAN+U", "program": "our DFT code", "energy_above_hull_meV_per_atom": 0}, "notes_on_the_results": {"notes": ["By their coarse meshes of k-points, the list's energies can be several meV off.", "The magnetic order is undecided, since the lowest states are too close to rank with confidence. One of them has opposed spins and no net moment, and the values are for another.", "No state is clearly lower than this one, of those found from nine collinear starts. The list's distances and energies, per Co, are from rougher runs with fewer k-points, on the structure relaxed from parallel spins. With the full k-points, and relaxed only where that promised a gain, the best other state lies 0.5 meV per Co lower. That is so slight that parallel spins are shown by convention. The list leaves out further states, from 0.0 up.", "The electrons with a U may settle in several states, and this is the lowest that a search found in this cell."]}}